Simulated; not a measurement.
{"formula": "AuTeI3", "space_group": "P1", "property": "electric field gradients and quadrupole couplings", "method": {"name": "r²SCAN+rVV10", "program": "dft", "known_error": "These runs use's own PAW data, which differ from the ground state's."}, "notes": ["The gradients are for atoms at rest. Vzz is the tensor's principal value of largest size. A coupling is the size of eQVzz/h, for the isotope's tabulated quadrupole moment Q (Stone, IAEA, INDC(NDS)-0833, 2021). A site's number counts its element's sites in the structure's order.", "Spin–orbit coupling is left out, which can move the gradients at and beside Au, Te and I. In our tests it moved some heavy elements' by next to nothing, and Bi's in Bi₂Se₃ by over half.", "The remaining notes are on the crystal's structure and ground state.", "With spin–orbit coupling a gap in r²SCAN+rVV10 is usually too narrow, so it needn't be nearer the real one than the gap without."], "caution": "Some of these results are doubtful; see the notes after them.", "values": {"sites": {"Au1": {"Vzz_1e21_V_per_m2": -37.1, "asymmetry": 0.25, "Vzz_axis": "towards a neighbouring I", "isotope": "197Au", "quadrupole_coupling_size_MHz": 490, "highest_NQR_line_MHz": 248}, "Au2": {"Vzz_1e21_V_per_m2": -29.0, "asymmetry": 0.24, "Vzz_axis": "towards a neighbouring I", "isotope": "197Au", "quadrupole_coupling_size_MHz": 384, "highest_NQR_line_MHz": 194}, "Te1": {"Vzz_1e21_V_per_m2": -80.3, "asymmetry": 0.38}, "Te2": {"Vzz_1e21_V_per_m2": -41.6, "asymmetry": 0.43}, "I1": {"Vzz_1e21_V_per_m2": 82.5, "asymmetry": 0.21, "isotope": "127I", "quadrupole_coupling_size_MHz": 1373, "highest_NQR_line_MHz": 408}, "I2": {"Vzz_1e21_V_per_m2": -60.4, "asymmetry": 0.41, "isotope": "127I", "quadrupole_coupling_size_MHz": 1004, "highest_NQR_line_MHz": 292}, "I3": {"Vzz_1e21_V_per_m2": 90.0, "asymmetry": 0.1, "isotope": "127I", "quadrupole_coupling_size_MHz": 1497, "highest_NQR_line_MHz": 448}, "I4": {"Vzz_1e21_V_per_m2": 53.9, "asymmetry": 0.82, "isotope": "127I", "quadrupole_coupling_size_MHz": 897, "highest_NQR_line_MHz": 245}, "I5": {"Vzz_1e21_V_per_m2": -43.8, "asymmetry": 0.99, "isotope": "127I", "quadrupole_coupling_size_MHz": 729, "highest_NQR_line_MHz": 193}, "I6": {"Vzz_1e21_V_per_m2": -57.7, "asymmetry": 0.71, "isotope": "127I", "quadrupole_coupling_size_MHz": 960, "highest_NQR_line_MHz": 266}}}, "structure": {"cell": {"a": 4.4, "b": 8.712, "c": 11.188, "alpha": 95.88, "beta": 110.97, "gamma": 101.75}, "sites": [["Au", "1a", 0, 0, 0], ["Au", "1a", 0.4829, 0.8649, 0.3277], ["Te", "1a", -0.0477, 0.2907, 0.6757], ["Te", "1a", 0.2739, 0.4058, 0.5032], ["I", "1a", -0.1777, 0.5792, 0.352], ["I", "1a", 0.2221, 0.7604, 0.0767], ["I", "1a", 0.1247, 0.1527, 0.299], ["I", "1a", 0.3197, 0.6325, 0.7565], ["I", "1a", 0.7521, 0.2322, 0.9226], ["I", "1a", 0.7589, 0.9435, 0.5834]], "relaxed_in": "r²SCAN+rVV10", "starting_structure": "a calculated one from the Alexandria database"}, "ground_state": {"method": "r²SCAN+rVV10", "program": "dft", "energy_above_hull_meV_per_atom": 91, "magnetic_order": "none"}, "notes_on_the_results": {"notes": ["By Löwdin's projections in the DFT code, Au1's d orbitals hold 9.77 electrons, and dxy + dx²−y² − (dxz + dyz)/2 − dz² is +0.17, with z along the axis of Vzz; Au2's d orbitals hold 9.77 electrons, and dxy + dx²−y² − (dxz + dyz)/2 − dz² is +0.14, with z along the axis of Vzz. These counts move charge from anions to cations, so they compare only between sites with like neighbours, and to about 0.03 electron. A positive imbalance makes Vzz more positive, but uneven p orbitals, which aren't counted, often outweigh it.", "The gradient at Au1 and Au2 is less sure than the known error says. Those of linear gold(I) were 11 to 38% too small, and those of square-planar gold(III) up to 1.9 mm/s off, most of all where the measured one is near zero.", "Where the asymmetry is near 1, Vzz's sign and axis say little.", "The remaining notes are on the crystal's structure and ground state.", "The crystal's relaxation moved far from the starting structure.", "In our tests on compounds of Rh, Ir, Pd, Pt or Au with oxygen or a halogen, so narrow a gap in r²SCAN+rVV10 was typically 45 to 65% narrower than HSE06's, which may itself be too wide."]}, "run_times": {"this_property": ["r²SCAN+rVV10 single point with electric field gradients (10 atoms, 112 k-points): 1.7 min on 4 vCPUs (Intel Xeon).", "r²SCAN+rVV10 single point (10 atoms, 112 k-points): 66 s on 16 vCPUs (Intel Xeon).", "Together these used 25 vCPU-minutes."]}}